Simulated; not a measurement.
{"reaction": "Cu(EtCp) → Cu + EtCp", "what": "Loss of EtCp from (ethylcyclopentadienyl)copper as a radical, in the gas", "ligands": {"EtCp": "ethylcyclopentadienyl"}, "about": "Each species is calculated as one uncharged molecule in vacuum, in its lowest form found, whatever its form in a real solid, liquid or vapour. Molecules are chosen to fill series, and some have never been made.", "series": ["Loss of EtCp from M(EtCp) as a radical, in the gas", "Loss of X from CuX as a radical, in the gas"], "method": {"program": "The DFT code, in Gaussian basis sets, with all electrons and scalar relativity (X2C).", "structures": "Shapes, conformers and spins were searched with the learned potential OrbMol-v2. The lowest few of each spin were then relaxed in PBE0-D3(BJ), which also gave the harmonic vibrations. That used x2c-TZVPPall on C and H, and the energies' basis on other atoms.", "energies": "Single points on those structures, each with a search for lower electronic states, in x2c-TZVPPall (quadruple zeta from K on) with added diffuse functions, and with no counterpoise correction. Open shells are unrestricted, and so is a singlet where that lowers it. Each species has the spin that is lowest in ωB97M-V, which is the main method. ωB97M(2) is a double hybrid. Its second-order term can fail badly for a partly filled d shell, above all in the first row.", "CCSD(T)": "On restricted Hartree–Fock orbitals, in x2c-TZVPPall, plus MP2's change on going to x2c-QZVPPall with added diffuse functions. Hf to Hg instead have cc-pwCVTZ-PP and cc-pwCVQZ-PP, with core potentials. The valence is correlated, with any shells just under it, and the rest is frozen. It isn't extrapolated to a complete basis. Where CCSD(T)'s reference wasn't Hartree–Fock's lowest determinant, both runs of MP2 kept that reference, by maximum overlap. ", "thermal_terms": "An ideal gas at 1 bar, of rigid rotors with PBE0-D3(BJ)'s unscaled harmonic vibrations. The entropy of modes under about 100 cm⁻¹ is damped by Grimme's formula. Only one conformer counts, so entropies and free energies of floppy molecules are rough. All the methods share these terms, and the spin–orbit shift.", "charges_and_bond_orders": "Intrinsic charges and spin populations come from the DFT code's own form of intrinsic atomic orbitals, and bond orders are Wiberg–Mayer indices in similar orbitals.", "spin_orbit_coupling": "Only degenerate radicals' first-order lowering is counted, from their PBE0 orbitals, or for a free atom from the DFT code's built-in PBE atom."}, "check_against_measurements": "This reaction counts as unchecked, as the check had too few cases like it. On 30 measured transition metals' bond enthalpies (nearly all to F, Cl or methyl, and none of them to Zr or Hf), ωB97M-V is off by a mean of 18 kJ/mol (4.8%), and passes the marks that were set beforehand.", "check_of_the_search": "Of 139 random reactions that were searched again, with 2.5 times the effort and other random starts, 0 of 263 species and 2 of 32 saddles came out over 4 kJ/mol lower. The largest fall in a barrier was 41 kJ/mol (13%). The reaction enthalpies moved by a mean of 0.1 kJ/mol (0.04%). That leaves out 1 whose repeat hadn't ended.", "doubts": ["Some of these results are doubtful; see the notes after them."], "products_less_reactants": {"enthalpy_at_298_K_kJ_per_mol": {"ωB97M-V": 221.4, "PBE0-D3(BJ)": 197.0, "r²SCAN-D4": 205.3, "ωB97M(2)": 240.6, "CCSD(T)": 250.7}, "agreement": "The 5 values agree on its sign. They span 54 kJ/mol, or 24% of ωB97M-V's.", "its_parts_kJ_per_mol": {"ωB97M-V electronic energy": 226.2, "spin–orbit shift": 0.0, "PBE0-D3(BJ) zero-point energy": -7.4, "heating to 298 K": 2.5}, "PBE0-D3(BJ)_entropy_at_298_K_J_per_mol_K": 130, "ωB97M-V_Gibbs_energy_at_1_bar_kJ_per_mol": {"298 K": 183, "500 K": 156, "700 K": 129}, "D3(BJ)_dispersion's_part_of_PBE0's_value_kJ_per_mol": 7.8}, "the_broken_bond_in_PBE0-D3(BJ)": {"ligand": "EtCp", "binds": "by 5 of its 5 possible donor atoms", "distances_Å": {"Cu–C": [2.148, 2.155, 2.155, 2.16, 2.164]}, "sum_of_those_bonds'_orders": 0.66, "ligand's_intrinsic_charge_e": -0.89, "ligand's_Bader_charge_e": -0.54, "electronic_energy_to_part_the_unrelaxed_fragments_kJ_per_mol": 225, "their_relaxation_afterwards_kJ_per_mol": {"the rest": 0, "the ligand": -23}}, "ceilings_on_the_rate": {"method": "A rough ceiling, as no path was searched: the equilibrium constant, times the rate at which the two products would rejoin if every collision of hard spheres 5 Å across did so, and at most kT/h. A barrier to rejoining, a change of spin or the need to line up makes the real rate lower, perhaps by powers of ten. It's the forward rate alone, in the high-pressure limit, so a small molecule at a reactor's pressure can be far slower, and a surface far faster. The rates aren't checked against measurements, and an error of 10 kJ/mol changes one 8-fold at 300 °C. The methods share their entropies, whose error can be tenfold too, and isn't in the spread.", "200 °C": {"log10_of_the_rate_per_s": {"ωB97M-V": -7.8, "PBE0-D3(BJ)": -5.1, "r²SCAN-D4": -6.0, "ωB97M(2)": -9.9, "CCSD(T)": -11.0}, "spread_across_methods_in_powers_of_ten": 5.9, "in_ωB97M-V": {"set_by": "the products' parting", "ΔH_kJ_per_mol": 222, "log10_of_the_prefactor_of_exp(−ΔH/RT)_per_s": 16.7}}, "300 °C": {"log10_of_the_rate_per_s": {"ωB97M-V": -3.5, "PBE0-D3(BJ)": -1.3, "r²SCAN-D4": -2.1, "ωB97M(2)": -5.3, "CCSD(T)": -6.2}, "spread_across_methods_in_powers_of_ten": 4.9, "in_ωB97M-V": {"set_by": "the products' parting", "ΔH_kJ_per_mol": 222, "log10_of_the_prefactor_of_exp(−ΔH/RT)_per_s": 16.7}}, "400 °C": {"log10_of_the_rate_per_s": {"ωB97M-V": -0.5, "PBE0-D3(BJ)": 1.3, "r²SCAN-D4": 0.7, "ωB97M(2)": -2.0, "CCSD(T)": -2.8}, "spread_across_methods_in_powers_of_ten": 4.2, "in_ωB97M-V": {"set_by": "the products' parting", "ΔH_kJ_per_mol": 221, "log10_of_the_prefactor_of_exp(−ΔH/RT)_per_s": 16.6}}}, "species": [{"species": "Cu(EtCp)", "name": "(ethylcyclopentadienyl)copper", "formula": "C7H9Cu", "spin": "singlet", "spins_tried": ["singlet", "triplet"], "starts_relaxed": {"by the learned potential": 38, "by DFT, until clearly higher": 3}, "in_PBE0-D3(BJ)": {"bonds_to_the_centre": [{"ligand": "EtCp", "count": 1, "binds": "by 5 of its 5 possible donor atoms", "distances_Å": {"Cu–C": [2.148, 2.155, 2.155, 2.16, 2.164]}, "sum_of_those_bonds'_orders": 0.66, "ligand's_intrinsic_charge_e": -0.89}], "centre's_charge_e": {"intrinsic": 0.89, "Bader": 0.54}, "dipole_moment_D": 2.14, "highest_filled_level_eV": -5.46, "orbital_gap_eV": 3.35, "zero_point_energy_kJ_per_mol": 364.2, "entropy_at_298_K_J_per_mol_K": 381, "strongest_harmonic_infrared_bands_[cm⁻¹,km/mol]": [[768, 82], [832, 32], [3024, 32], [3111, 47], [3123, 34]], "atoms_Å": "Cu 0.000 0.000 0.000; C 0.750 -1.034 1.727; C 1.856 -0.609 0.931; C 3.008 0.235 1.377; C 2.605 1.516 2.092; C 1.727 -1.244 -0.339; C 0.560 -2.061 -0.324; C -0.044 -1.931 0.955; H 0.577 -0.771 2.760; H 3.623 0.478 0.507; H 3.648 -0.356 2.042; H 2.012 2.155 1.431; H 1.998 1.304 2.974; H 3.480 2.082 2.418; H 2.435 -1.160 -1.151; H 0.219 -2.695 -1.128; H -0.926 -2.450 1.297"}}, {"species": "Cu", "name": "copper atom", "formula": "Cu", "spin": "doublet", "⟨S²⟩_in_ωB97M-V": 0.75, "in_PBE0-D3(BJ)": {"centre's_intrinsic_spin_population": 1.0, "dipole_moment_D": 0.0, "highest_filled_level_eV": -5.53, "orbital_gap_eV": 2.73, "zero_point_energy_kJ_per_mol": 0.0, "entropy_at_298_K_J_per_mol_K": 166, "atoms_Å": "Cu 0.000 0.000 0.000"}}, {"species": "EtCp", "name": "ethylcyclopentadienyl radical", "formula": "C7H9", "smiles": "CCC1=CC=C[CH]1", "spin": "doublet", "⟨S²⟩_in_ωB97M-V": 0.765}], "notes_on_the_results": {"doubts": ["ωB97M-V's reaction energy is 29 kJ/mol below CCSD(T)'s 256 (both electronic), so the main value is unsure.", "The DFT code warned of Cu in CCSD(T) (reference not lowest), so that method's value is less sure."]}, "run_times": ["search over shapes, conformers and spins, with the learned potential OrbMol-v2, 2 runs (16 to 17 atoms): 31 to 54 s each on 4 vCPUs (AMD EPYC).", "PBE0-D3(BJ) relaxations and vibrations, in the DFT code, 2 runs (16 to 17 atoms): 40 to 398 s each on 8 vCPUs (AMD EPYC).", "single points in four functionals, with PBE0's charges and bond orders, in the DFT code, 2 runs (16 to 17 atoms): 56 to 610 s each on 8 vCPUs (AMD EPYC).", "PBE0-D3(BJ) relaxations and vibrations, in the DFT code (1 atoms): 16 s on 4 vCPUs (AMD EPYC).", "single points in four functionals, with PBE0's charges and bond orders, in the DFT code (1 atoms): 23 s on 4 vCPUs (AMD EPYC).", "CCSD(T) in a triple-zeta basis, and MP2 in a quadruple-zeta one, in the DFT code, 2 runs (16 to 17 atoms): 399 to 440 s each on 16 vCPUs (AMD EPYC).", "CCSD(T) in a triple-zeta basis, and MP2 in a quadruple-zeta one, in the DFT code, 2 runs (1 atoms): 8 to 10 s each on 4 vCPUs (AMD EPYC).", "PBE0-D3(BJ) single points of the two unrelaxed fragments, in the DFT code (16 atoms): 20 s on 4 vCPUs (AMD EPYC)."]}